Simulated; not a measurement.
{"formula": "C14H12Br2CdN4S2", "space_group": "P-1", "property": "Bader charges", "method": {"name": "r²SCAN+rVV10, with Bader's analysis of the density", "program": "our DFT code", "known_error": "In our tests on over 100 crystals, our DFT code's and VASP's mean charges of an element differed by 0.01 e in the median, and by about 0.3 e at most, in perchlorates, where our DFT code's match a calculation with all the electrons."}, "notes": ["Sites are numbered by element in the order of the structure's list, and are given only where an element's atoms differ by 0.05 e or more.", "A Bader charge is not an oxidation state: in a salt it's usually smaller, and in an alloy it also counts how the atoms share the space.", "Our own script averages the atoms' charges, and gives any maximum of the density on a bond between two like atoms of a non-metal or metalloid to those atoms."], "caution": "The crystal's structure or ground state is in some doubt; see the notes after the results.", "structure": {"cell": {"a": 7.054, "b": 9.186, "c": 14.066, "alpha": 103.18, "beta": 99.74, "gamma": 98.51}, "sites": [["Cd", "2i", 0.1608, 0.0324, 0.1366], ["C", "2i", 0.0904, 0.5796, 0.8124], ["C", "2i", 0.1111, 0.4607, 0.7382], ["C", "2i", 0.1317, 0.2265, 0.3639], ["C", "2i", 0.1983, 0.3423, 0.7623], ["C", "2i", 0.2189, 0.2207, 0.6813], ["C", "2i", 0.2383, 0.4715, 0.9352], ["C", "2i", 0.245, 0.972, 0.5085], ["C", "2i", 0.2624, 0.3501, 0.8638], ["C", "2i", 0.2711, 0.089, 0.6915], ["C", "2i", 0.2748, 0.8559, 0.435], ["C", "2i", 0.2939, 0.9697, 0.6093], ["C", "2i", 0.3692, 0.8449, 0.6304], ["C", "2i", 0.3956, 0.413, 0.2378], ["C", "2i", 0.3964, 0.7314, 0.554], ["N", "2i", 0.1422, 0.1254, 0.2974], ["N", "2i", 0.1536, 0.5819, 0.9083], ["N", "2i", 0.3506, 0.7397, 0.4592], ["N", "2i", 0.4126, 0.5055, 0.3128], ["H", "2i", 0.0277, 0.6751, 0.7985], ["H", "2i", 0.0603, 0.461, 0.6611], ["H", "2i", 0.1493, 0.6747, 0.9639], ["H", "2i", 0.1848, 0.0641, 0.4867], ["H", "2i", 0.1883, 0.2425, 0.608], ["H", "2i", 0.2425, 0.8523, 0.3562], ["H", "2i", 0.2853, 0.4856, 1.0146], ["H", "2i", 0.3005, 0.0667, 0.7645], ["H", "2i", 0.3323, 0.2634, 0.8876], ["H", "2i", 0.3728, 0.6512, 0.4024], ["H", "2i", 0.4063, 0.8364, 0.7067], ["H", "2i", 0.4545, 0.633, 0.566], ["S", "2i", 0.118, 0.3622, 0.4572], ["S", "2i", 0.3785, 0.2874, 0.1309], ["Br", "2i", 0.2157, 0.97, 0.9323], ["Br", "2i", 0.261, 0.7759, 0.1521]], "relaxed_in": "r²SCAN+rVV10", "starting_structure": "a measured one from the Crystallography Open Database"}, "values": {"mean_charges_e": {"Cd": 1.1, "C": 0.22, "N": -1.39, "H": 0.19, "S": 0.15, "Br": -0.62}, "charges_of_unlike_sites_e": {"C1": 0.49, "C2": 0.03, "C3": 0.49, "C4": 0.03, "C5": -0.02, "C6": 0.47, "C7": 0.01, "C8": 0.03, "C9": -0.01, "C10": 0.47, "C11": 0.01, "C12": 0.03, "C13": 0.57, "C14": 0.5, "N1": -1.44, "N2": -1.35, "N3": -1.38, "N4": -1.38, "H1": 0.14, "H2": 0.11, "H3": 0.49, "H4": 0.11, "H5": 0.09, "H6": 0.15, "H7": 0.14, "H8": 0.1, "H9": 0.12, "H10": 0.56, "H11": 0.1, "H12": 0.16, "S1": 0.18, "S2": 0.11}, "mean_basin_volumes_Å3": {"Cd": 18.4, "C": 10.4, "N": 16.9, "H": 5.1, "S": 29.1, "Br": 38.8}}, "ground_state": {"method": "r²SCAN+rVV10", "program": "our DFT code", "energy_above_hull_meV_per_atom": 240, "magnetic_order": "none"}, "notes_on_the_results": {"notes": ["The remaining notes are on the crystal's structure and ground state.", "Its volume ends 6% smaller than in the measured structure from which it began. The calculation leaves out thermal and zero-point expansion.", "In our tests on crystals of molecules, so narrow a gap in r²SCAN+rVV10 was typically 25 to 40% narrower than HSE06's, which may itself be too narrow."]}, "run_times": {"this_property": ["Our DFT code, r²SCAN+rVV10 single point with Bader charges (70 atoms, 56 k-points): 80 s on 16 vCPUs (Intel Xeon)."]}}